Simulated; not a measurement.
{"formula": "SnO2", "space_group": "P4_2/mnm", "property": "point defect", "of": {"defect": "Zn on Sn's site"}, "method": {"name": "HSE06 supercell at one k-point, with the atoms relaxed from where r²SCAN left them after a search in PBEsol, and corrected for its size, with r²SCAN's changes of energy in a larger supercell of 144 atoms", "program": "VASP 6.6.1, with our DFT code for the band gap and the permittivities, and pydefect 0.10.1 for the correction", "known_error": "This sort of defect wasn't checked systematically, but donors' levels deeper than 0.1 eV were 0.3 eV from measured ones on average, and anion vacancies' 0.5 eV; it binds localised holes less deeply than our study in r²SCAN, by up to 2 eV in the widest gaps; those tests had no larger supercell and no relaxation in the hybrid. This method failed a later check on impurities of many sorts, though it would have passed without the cases in Ge. It missed 11 of 52 measured levels, and we allowed at most a fifth. With each missed one put at a band edge, it was off by 17% of the gap on average, and a guess of mid-gap by 24%. That leaves out 54 more, which it hadn't settled or hadn't been run for. Of the 33 in hosts other than Ge it missed 2, and was off by 9%, against that guess's 24%."}, "notes": ["Charges from +2 to −2 were calculated, in a supercell of 72 atoms whose images lie 9.5 Å apart. There, at one mean-value k-point, away from Γ, VASP relaxed 22 defect structures with PBEsol, and then, with r²SCAN, the best at each charge that the defect held. A relaxation stops, often at its first step in the second functional, once it is predicted to gain under 4 meV more in the first or 8 meV in the second, and that gain is counted. One that runs out of steps may have up to 50 meV left. The size correction (after Kumagai and Oba) uses a static permittivity of 9.6 to 11.9 by axis.", "Only the nearest neighbours are listed, so longer bonds may be left out.", "The remaining notes are on the crystal's structure and ground state.", "The gap of an oxide of Zn, Cd, In or tetravalent Sn in r²SCAN is often half the real one."], "caution": "Some of these results are doubtful; see the notes after them.", "structure": {"cell": {"a": 4.76, "c": 3.201}, "sites": [["Sn", "2a", 0, 0, 0], ["O", "4f", 0.3059, 0.3059, 0]], "relaxed_in": "r²SCAN", "starting_structure": "a measured one from the Crystallography Open Database"}, "values": {"host_band_gap_eV": 2.84, "stable_charges": null, "transition_levels": [{"charges": "+1/-1", "above_valence_band_eV": null, "below_conduction_band_eV": null}, {"charges": "-1/-2", "above_valence_band_eV": 1.12, "below_conduction_band_eV": 1.72}], "capture_of_a_carrier": {"charge_before": -1, "captures": "electron", "zero_phonon_line_eV": 1.72, "relaxation_energy_eV": 0.61, "mean_phonon_energy_meV": 66, "huang_rhys_factor": 9.3, "classical_barrier_to_nonradiative_capture_eV": 0.5, "emission_peak_if_radiative_eV": 1.11, "emission_width_at_300_K_eV": 0.51}}, "ground_state": {"method": "r²SCAN", "program": "our DFT code", "energy_above_hull_meV_per_atom": 0, "magnetic_order": "none"}, "notes_on_the_results": {"notes": ["VASP then relaxed the perfect cell and six of the defect's structures in HSE06, on the same lattice. The perfect cell's atoms hardly moved. The valence-band top is the perfect cell's highest level, moved by r²SCAN's step from its k-point to the true top, and the gap of 2.8 eV is HSE06's by our DFT code. These values leave out spin–orbit coupling, which hardly changes the ground state's gap.", "The study in r²SCAN has these doubts. The closed shell at a charge of 0 came out unstable beside a stable open one, from whose structure it wasn't started. So a lower form or spin of it may have been missed, and its energy and levels aren't settled. By this method a hole also traps itself in the perfect crystal, by 0.19 eV, so no more than the rest of its depth binds it to the defect. The hybrid started only from its structures, so a level beside a charge of 0 isn't settled here either.", "With r²SCAN, VASP also relaxed the states that are stable or nearly so in a larger supercell, of 144 atoms whose images lie 13.5 Å apart, and corrected them likewise. That changed their energies by −0.03 eV at +1, −0.04 eV at 0, −0.06 eV at −1 and +0.07 eV at −2. HSE06 wasn't run in that cell, and its energies at those charges are given the same changes. A still larger cell might move a level by up to as much again, either way.", "As the Fermi level rises through the gap, the defect's charge seems to go from +1 to −1, then −2. (+1/−1) isn't settled, and came out 1.00 eV above the valence-band top and 1.84 eV below the conduction-band bottom. It takes more than one electron at once, but there the charge 0 lies 0.01 eV higher, so near that a negative U isn't shown. (−1/−2) lies 1.12 eV above the valence-band top and 1.72 eV below the conduction-band bottom.", "Counting from the valence-band top, the study from r²SCAN's energies, in the same gap, has (+1/−1) unsettled at 0.70 eV; (−1/−2) at 1.64 eV. That study's energy at a charge of −1 isn't plain r²SCAN's, whose self-interaction tends to spread a carrier. The trapped hole's energy is taken from its orbital, as calculated in the same structure without that carrier. Not all of that study's levels are settled.", "At a charge of −2, it has 6 O at 2.09 to 2.12 Å, where Sn had 6 O at 2.06 Å. At a charge of −1, with one unpaired electron and 63% of the atoms' spin on two O and one Zn, it has 6 O at 2.05 to 2.09 Å, where Sn had 6 O at 2.06 Å. At a charge of +1, with one unpaired electron and 85% of the atoms' spin on two O, it has 5 O at 1.90 to 2.21 Å, where Sn had 6 O at 2.06 Å (of which 1 O is now 2.51 Å away), and lies 0.4 Å off the site, and one O atom has moved 1.4 Å off its site, and two O have formed a bond of 1.32 Å.", "At a charge of +2 it can rearrange, but the best such structure that was found misses being stable by 0.04 eV where it comes nearest: it has 4 O at 1.90 to 2.10 Å, where Sn had 6 O at 2.06 Å (of which 2 O are now 2.55 to 2.70 Å away), and lies 0.4 Å off the site, and one O atom has moved 1.5 Å off its site, and two O have formed a bond of 1.38 Å.", "The defect's own relaxation in HSE06 gained 1.06 eV at +2, 0.34 eV at +1, 0.04 eV at 0, 0.02 eV at −1 and 0.02 eV at −2. With self-interaction taken out, the study in r²SCAN traps a hole 1.64 eV from the valence-band top, at a charge of −1. Methods can differ by half an eV or more on such a carrier, even on one structure.", "At a charge of −1 the defect can capture an electron from the conduction-band bottom, which frees 1.72 eV. The atoms then move, by 1.1 amu^½ Å in mass-weighted distance, and give 0.61 eV to phonons, so the emission peaks at 1.11 eV. Of that relaxation, 0.33 eV is the correction for the cell's size, mostly for the ions' polarisation beyond it. The motion and its forces are only those within the cell. By the forces that set off that motion, the phonons' mean energy is 66 meV, and so the Huang–Rhys factor is 9.3. That makes the band 0.47 eV wide at half its height in the cold, and 0.51 eV at 300 K. The two states' parabolas cross 0.50 eV up, which is the classical barrier to capture without light. Any error in HSE06's gap passes into these energies. Stiff modes rule the phonons' mean energy, so the Huang–Rhys factor is a lower bound. In our one test, HSE06 put the emission of C in GaN 0.6 eV too low.", "HSE06 often makes so wide a gap too narrow, by a few tenths of an eV or, in the widest, by over 2 eV, so levels may lie further from one edge or both than is given, and one just inside the true gap may be missed.", "This defect has no settled list of stable charges in r²SCAN or HSE06, so the functionals aren't compared on those, or on whether it has donor or acceptor levels. The one level that can be compared is (−1/−2): r²SCAN and HSE06 put it 58% and 39% of the way up their gaps, and differ by 19% of the gap. Levels that aren't settled in r²SCAN or HSE06 are left out of this comparison, and the functionals may differ more on those. These results aren't independent: the hybrid starts from r²SCAN's structures and spins and tries no other charge, and r²SCAN takes HSE06's band edges. The defect wasn't calculated in DD-RSH-CAM.", "Across a series of dopants on Sn's site in this crystal, r²SCAN, HSE06 and DD-RSH-CAM only partly agree on the trend of the levels that all three give as values. Among 12 dopants, 15 pairs of those levels have the same charges and lie at least 5% of the gap apart in some functional, and all three put 10 of these pairs in the same order. That leaves out any level that one of them doesn't settle, on which they may agree less. On whether a dopant can turn positive, negative, both or neither anywhere in the gap, they agree for 8 of the 12 whose stable charges all three give."]}, "run_times": {"this_property": ["Our DFT code, r²SCAN single point (6 atoms, 175 k-points): 2 s on 4 vCPUs (AMD EPYC).", "Our DFT code, HSE06 single point (6 atoms, 175 k-points): 9 s on 16 vCPUs (AMD EPYC).", "Our DFT code, r²SCAN single point with band energies (6 atoms, 250 k-points, bands at 4 k-points): 5 s on 4 vCPUs (AMD EPYC).", "Our DFT code, r²SCAN DFPT Γ-point phonons, permittivity and Born charges with their ground state (6 atoms, 192 k-points, further k-points of its own for the field's response): 4 s on one H100 GPU.", "pydefect, finite-size charge corrections, 39 runs: 2 to 6 s each on 4 vCPUs (AMD EPYC), summing to 1.9 min.", "Its runs, timed or not, include those on the perfect crystal, and the semilocal search for the defect's structures."]}}